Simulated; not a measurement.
{"capacitor": "A film of wurtzite Al₀.₆₇Sc₀.₃₃N (0001), 8 cation planes thick, at the polar bulk's lattice, between Zr-ended ZrB₂(0001) electrodes", "model": "It's a periodic stack at 0 K, which starts as one domain with abrupt, coherent interfaces, though the search may move their outermost anions. One slab of the electrode joins the film's top to the next image's bottom, which shorts the capacitor. The cell's area is 27.6 Å², each plane has 3 of the film's cations, and the electrodes are strained onto it. The alloy is one ordered arrangement, with the same composition in every layer, and its rarer cations in zigzag chains of neighbours across the film, so its gap can differ from a random alloy's. Unless a change is named, the film starts stoichiometric, in whole bilayers. Polarisation is counted from the flat, layered form's, so it points to the metal-polar face.", "method": "Plane-wave PAW DFT in VASP 6.6.1 at 520 eV, with 6 irreducible k-points, Gaussian smearing of 0.15 eV and no spin. For each face the learned potential PET-MAD proposed structures, from a basin-hopping search of the registry and the outermost atoms' places, at one orientation of the electrode. Where it found several low ones, they were ranked by three DFT steps each, in a film of 6 cation planes whose middle was held as in the bulk. The whole stack's atoms and its third cell vector were then relaxed in r²SCAN+rVV10, with PET-MAD proposing the steps. Every other method is a single point on that structure. A barrier is the distance from the Fermi level to the film's band edge, extrapolated to its outermost cations along the straight line of the electrostatic potential at its middle's atoms, whose slope is the field. In a polar (001) fluorite that line is fitted with a tail from each face, which falls to 31% a plane, so its field is the one that the middle would have without the faces' distortions. r²SCAN+rVV10's edges are those of a crystal that repeats the film's middle, on a Γ-centred mesh and without spin–orbit coupling. Each other method's edges are those, moved by its difference from r²SCAN+rVV10 in the bulk. r²SCAN+rVV10, PBEsol, LDA and RPBE, whose gaps are too small, are each self-consistent in the whole stack, as is TASK, whose gap is wider. The values with HSE06's edges keep r²SCAN+rVV10's potential and Fermi level in the stack. The polarisation is the Berry phase of the crystal that repeats the middle, and the displacement field adds the electrons' response to the film's field, by PBEsol's optical permittivity. A layer's offset is null where it lacks a fifth or more of the bulk's anions. A contact is a pair within 1.2 times the sum of its covalent radii, and isn't a bond where anions lie between two metals.", "known_errors": "These ideal interfaces miss our marks against measured ones, which are rough, oxidised and full of defects. Our 52 barriers with HSE06's edges are a mean of 0.6 eV (28%) off, counting three that we couldn't calculate as wholly wrong, and their changes between electrodes 0.47 eV (94%), with 71% of signs right. In GaN the Fermi level always came out too near the valence band, by up to 1.2 eV. In our own tests, HSE06 in the whole stack differed from its edges alone by a mean of 0.15 eV, and by up to 0.7 (25%). An electrode twice as thick moved two stacks' barriers by up to 0.07 eV (3%), and Quantum ESPRESSO matched VASP's PBEsol barriers to a mean of 0.01 eV (under 1%). The barriers' changes on switching also miss our mark. Eight are a mean of 0.7 eV (130%) from measured ones, which is worse than guessing no change. SrRuO₃'s screening length on BaTiO₃ is 2.1 and 3.4 times two measured ones. An electrode twice as thick moved two stacks' changes by 0.05 eV (14 and 10%). Faces of nearly the same energy can have very different barriers, and the search can miss a lower one. Between HfO₂, Hf₀.₅Zr₀.₅O₂ and ZrO₂ on one electrode, beyond the usual shift between those films, 30% of the barriers differed by over 0.25 eV (14% of their mean), and the worst by 2.5 eV, which can reverse the change on switching. So such a difference may come from the face that was found, and not from the film or electrode.", "numerical_checks": "The relaxation took 7 DFT points, and left a largest force of 0.028 eV/Å. A single point with spin ended with no moment over 0.05 µB. A finer k-mesh moves PBEsol's barriers by up to 0.030 eV (1.1% of its gap), and the voltage across the film from 1.333 to 1.296 V (by 3%).", "doubts": ["Some of these results are doubtful; see the notes after them."], "the_film's_bulk": {"lattice": "stress-free", "atoms_in_its_cell": 12, "that_cell's_r²SCAN+rVV10_edges_A": [5.636, 5.657, 4.96], "angles_deg": [90.0, 90.0, 119.9], "gaps_eV": {"r²SCAN+rVV10": 3.28, "PBEsol": 2.8, "LDA": 2.75, "RPBE": 2.94, "TASK": 3.93, "HSE06": 4.2}, "the_polar_phase's_r²SCAN+rVV10_polarisation_across_the_film_uC_per_cm2": 106.3, "its_PBEsol_optical_permittivity": 5.7}, "the_electrodes": {"crystal": "AlB₂-type ZrB₂", "face": "Zr-ended ZrB₂(0001)", "r²SCAN+rVV10_bulk_a_b_c_A": [3.165, 3.165, 3.546], "principal_strains_to_fit_the_film_percent": [3.3, 2.8], "atomic_planes": 7, "atoms_in_its_first_plane": {"Zr": 3}}, "on_switching": {"about": "The downward state is the upward one inverted. Each polarity has its own lowest interfaces, so these include any change in their bonding or registry, which a real electrode may not follow. The effective screening length is ε₀ times the barrier's change over the displacement field's, and is negative where that bonding outweighs the imperfect screening.", "either_electrode": {"electron_barrier_with_the_polarisation_pointing_away_less_towards_it_eV": {"the_methods_agree_in_sign": "yes"}}}, "polarised_upwards": {"outcome": "It stays polar, with 108% of the bulk's polarisation across its middle.", "between_the_outermost_cation_planes_A": 17.46, "barriers_at_the_bottom_and_top_eV": {"HSE06's edges on r²SCAN+rVV10's line-up": {"for_electrons": [-0.04, 1.5], "for_holes": [4.39, 2.84]}, "r²SCAN+rVV10": {"for_electrons": [-0.38, 1.16], "for_holes": [3.81, 2.27]}, "PBEsol": {"for_electrons": [-0.37, 0.96], "for_holes": [3.31, 1.98]}, "LDA": {"for_electrons": [-0.37, 0.92], "for_holes": [3.26, 1.98]}, "RPBE": {"for_electrons": [-0.35, 1.05], "for_holes": [3.44, 2.04]}, "TASK": {"for_electrons": [-0.35, 1.46], "for_holes": [4.42, 2.62]}, "PBEsol_on_a_finer_k-mesh": {"for_electrons": [-0.36, 0.93], "for_holes": [3.31, 2.01]}}, "r²SCAN+rVV10_in_the_middle": {"upward_polarisation_of_its_structure_at_no_field_uC_per_cm2": 114.5, "upward_displacement_field_uC_per_cm2": 118.9, "strain_across_the_film_percent": 1.0}, "r²SCAN+rVV10_cation_planes_from_the_bottom": {"height_A": [0.0, 2.51, 5.0, 7.5, 10.0, 12.52, 15.01, 17.46], "cations'_offset_above_their_layer's_anions_A": [0.67, 0.56, 0.54, 0.55, 0.55, 0.56, 0.54, 0.51], "that_offset_in_the_bulk_A": [0.5, 0.5, 0.5, 0.5, 0.5, 0.5, 0.5, 0.5], "states_at_the_Fermi_level_per_eV_and_cation": [0.12, 0.045, 0.019, 0.0038, 0.0011, 0.0027, 0.009, 0.048], "cations'_mean_Bader_charge_e": [2.15, 2.22, 2.23, 2.23, 2.23, 2.23, 2.22, 1.48]}, "r²SCAN+rVV10_interfaces": {"bottom": {"outermost_cations_to_the_electrode's_first_plane_A": 2.37, "that_plane's_buckling_A": 0.01, "outermost_non-metals'_heights_beyond_those_cations_A": {"N": [0.56, 0.73, 0.73]}, "contacts_from_the_film_to_the_electrode": [{"pair": "N–Zr", "per_nm2": 32.6, "shortest_and_mean_A": [2.41, 2.54]}, {"pair": "Al–Zr", "per_nm2": 21.7, "shortest_and_mean_A": [2.97, 3.0]}, {"pair": "Sc–Zr", "per_nm2": 10.9, "shortest_and_mean_A": [3.05, 3.08]}], "Bader_charge_of_the_electrode's_nearer_half_e_per_nm2": 6.53, "outermost_non-metals'_mean_Bader_charges_e": {"N": -2.22}, "search": "PET-MAD relaxed 192 structures, and DFT tried 2. In J/m² over the chosen one they had 0.00, 0.24 in r²SCAN+rVV10, roughly, and 0.00, 0.17 on PET-MAD."}, "top": {"outermost_cations_to_the_electrode's_first_plane_A": 2.45, "that_plane's_buckling_A": 0.04, "outermost_non-metals'_heights_beyond_those_cations_A": {"N": [-0.54, -0.54, -0.46]}, "contacts_from_the_film_to_the_electrode": [{"pair": "N–Zr", "per_nm2": 3.6, "shortest_and_mean_A": [2.89, 2.89]}, {"pair": "Al–Zr", "per_nm2": 21.7, "shortest_and_mean_A": [2.99, 3.0]}, {"pair": "Sc–Zr", "per_nm2": 10.9, "shortest_and_mean_A": [3.26, 3.26]}], "Bader_charge_of_the_electrode's_nearer_half_e_per_nm2": 3.1, "outermost_non-metals'_mean_Bader_charges_e": {"N": -2.25}, "search": "Of 192 structures relaxed on PET-MAD, no other was distinct and low enough to try in DFT."}}, "r²SCAN+rVV10_structure": {"formula": "N24Sc8Al16Zr12B18", "cell_A": [[5.636, 0.0, 0.0], [-2.818, 4.905, 0.0], [-0.923, -1.642, 32.653]]}}, "notes_on_the_results": {"doubts": ["In this stack, in r²SCAN+rVV10 a band edge at a face is past the Fermi level, so carriers have spilled into the film. "]}, "run_times": ["r²SCAN+rVV10 relaxation of the film's bulk crystal in VASP (12 atoms): 1,844 s on 32 vCPUs (AMD EPYC).", "r²SCAN+rVV10, PBEsol, LDA, RPBE, TASK band edges of the film's bulk crystal in VASP (12 atoms): 82 s on 32 vCPUs (Intel Xeon).", "HSE06 band edges of the film's bulk crystal in VASP (12 atoms): 927 s on 32 vCPUs (AMD EPYC).", "r²SCAN+rVV10 Berry phases and PBEsol optical permittivity of the film's bulk crystal in VASP (12 atoms): 672 s on 32 vCPUs (AMD EPYC).", "r²SCAN+rVV10 relaxation of an electrode's bulk crystal in VASP (3 atoms): 338 s on 16 vCPUs (AMD EPYC).", "search for an interface's structure with the learned potential PET-MAD, 2 runs (54 atoms): 210 to 225 s each on 32 vCPUs (AMD EPYC, Intel Xeon).", "first relaxation of a capacitor with the learned potential PET-MAD, 3 runs (66 to 78 atoms): 11 to 20 s each on 8 vCPUs (AMD EPYC).", "r²SCAN+rVV10 relaxation of a capacitor in VASP, with steps from PET-MAD, 3 runs (66 to 78 atoms): 791 to 1,829 s each on 32 vCPUs (AMD EPYC).", "r²SCAN+rVV10 single point of a capacitor in VASP, with Bader charges by critic2 (78 atoms): 415 s on 32 vCPUs (AMD EPYC).", "PBEsol, LDA, RPBE single points of a capacitor in VASP (78 atoms): 481 s on 32 vCPUs (AMD EPYC).", "PBEsol single point of a capacitor in VASP (78 atoms): 312 s on 32 vCPUs (AMD EPYC).", "r²SCAN+rVV10 single point of a capacitor with spin in VASP (78 atoms): 1,001 s on 32 vCPUs (Intel Xeon).", "TASK single point of a capacitor in VASP (78 atoms): 393 s on 32 vCPUs (AMD EPYC).", "r²SCAN+rVV10 band edges and Berry phase of a crystal that repeats the film's middle in VASP (12 atoms): 82 s on 32 vCPUs (AMD EPYC)."]}